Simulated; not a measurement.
{"series": "on bare Cu₂O(111): MMe₃ dissociates at its bond to Me", "what_changes": "the central atom M", "about": "These values are gathered from the members' own records, and the series may have further members that aren't given here. A pair of members is compared in the methods that have both. The methods disagree on it if two put it in opposite orders, each by more than any stated margin, and it's otherwise too close to tell if one is within that margin. Signs are counted likewise. A percentage is null where the mean size is within the margin. Agreement between methods doesn't show that they're right.", "quantities": [{"quantity": "the adsorption energy, in eV", "methods_and_checks": ["Plane-wave PAW DFT on slabs in VASP 6.6.1, with no zero-point terms. A learned potential proposed the structures, r²SCAN+rVV10 converged them, and any other method is a single point on those. This sort of step missed our check against measurements. Against 2 measured activation energies of water's and methanol's sticking on Si(001), with zero-point terms added, r²SCAN+rVV10 was off by 0.45 eV on average (123% of their mean size), and too low in each. On the same structures the error was 0.27 eV (74%) in HSE06-D3(BJ), 0.33 eV (92%) in rev-vdW-DF2, 0.15 eV (40%) in RPBE. An apparent activation energy of sticking is only a rough measure of the saddle's energy from the gas. No precursor was checked. These checks, and any counts of repeated searches, are from calculations in our DFT code, another code. On our DFT code's structures for 81 cases, VASP's barriers and energies differed from that code's by a mean 0.016 eV in r²SCAN+rVV10 (1.4% of their mean size), by 0.009 eV or less in HSE06-D3(BJ) and RPBE (under 1%), and by 0.031 eV in rev-vdW-DF2 (3%). In the 38 quickest of 64 cases that were repeated whole, r²SCAN+rVV10's values differed by a median 0.013 eV (1%). But three of those searches ended with another path or site, and had values up to fourfold, or 1.5 eV, apart. RPBE has no dispersion term, so can put a state that dispersion binds, as it does a large adsorbed molecule, far too high. The methods' agreement is therefore also counted without it."], "members": [{"member": "Al (monomer)", "note": "In its adsorbed state a bond of the surface's own has already changed.", "r²SCAN+rVV10": -2.44, "HSE06-D3(BJ)": -2.68, "rev-vdW-DF2": -2.12, "RPBE": -1.03}, {"member": "In", "note": "Its own record lists a doubt. In its adsorbed state a bond of the surface's own has already changed. ", "r²SCAN+rVV10": -2.05, "HSE06-D3(BJ)": -2.14, "rev-vdW-DF2": -1.73, "RPBE": -0.49}], "agreement": {"margin": 0.03, "all methods but RPBE": {"on_each_member's_sign": {"agree": 2, "disagree": 0}, "on_each_pair's_order": {"agree": 1, "disagree": 0}}, "all methods": {"on_each_member's_sign": {"agree": 2, "disagree": 0}, "on_each_pair's_order": {"agree": 1, "disagree": 0}}, "HSE06-D3(BJ) against r²SCAN+rVV10": {"on_each_member's_sign": {"agree": 2, "disagree": 0}, "on_each_pair's_order": {"agree": 1, "disagree": 0}, "mean_difference": -0.165, "mean_absolute_difference_as_percent_of_the_mean_size": 7.3, "mean_absolute_difference_in_changes_between_members_as_percent_of_their_mean_size": 38.5}, "rev-vdW-DF2 against r²SCAN+rVV10": {"on_each_member's_sign": {"agree": 2, "disagree": 0}, "on_each_pair's_order": {"agree": 1, "disagree": 0}, "mean_difference": 0.32, "mean_absolute_difference_as_percent_of_the_mean_size": 14.3, "mean_absolute_difference_in_changes_between_members_as_percent_of_their_mean_size": 0.0}, "RPBE against r²SCAN+rVV10": {"on_each_member's_sign": {"agree": 2, "disagree": 0}, "on_each_pair's_order": {"agree": 1, "disagree": 0}, "mean_difference": 1.48, "mean_absolute_difference_as_percent_of_the_mean_size": 66.1, "mean_absolute_difference_in_changes_between_members_as_percent_of_their_mean_size": 38.5}}}, {"quantity": "the reaction energy, in eV", "methods_and_checks": ["Plane-wave PAW DFT on slabs in VASP 6.6.1, with no zero-point terms. A learned potential proposed the structures, r²SCAN+rVV10 converged them, and any other method is a single point on those. This sort of step missed our check against measurements. Against 2 measured activation energies of water's and methanol's sticking on Si(001), with zero-point terms added, r²SCAN+rVV10 was off by 0.45 eV on average (123% of their mean size), and too low in each. On the same structures the error was 0.27 eV (74%) in HSE06-D3(BJ), 0.33 eV (92%) in rev-vdW-DF2, 0.15 eV (40%) in RPBE. An apparent activation energy of sticking is only a rough measure of the saddle's energy from the gas. No precursor was checked. These checks, and any counts of repeated searches, are from calculations in our DFT code, another code. On our DFT code's structures for 81 cases, VASP's barriers and energies differed from that code's by a mean 0.016 eV in r²SCAN+rVV10 (1.4% of their mean size), by 0.009 eV or less in HSE06-D3(BJ) and RPBE (under 1%), and by 0.031 eV in rev-vdW-DF2 (3%). In the 38 quickest of 64 cases that were repeated whole, r²SCAN+rVV10's values differed by a median 0.013 eV (1%). But three of those searches ended with another path or site, and had values up to fourfold, or 1.5 eV, apart. RPBE has no dispersion term, so can put a state that dispersion binds, as it does a large adsorbed molecule, far too high. The methods' agreement is therefore also counted without it."], "members": [{"member": "Al (monomer)", "r²SCAN+rVV10": -3.04, "HSE06-D3(BJ)": -3.09, "rev-vdW-DF2": -2.56, "RPBE": -0.92}, {"member": "In", "note": "Its own record lists a doubt. ", "r²SCAN+rVV10": -1.95, "HSE06-D3(BJ)": -2.12, "rev-vdW-DF2": -1.71, "RPBE": -0.62}], "agreement": {"margin": 0.03, "all methods but RPBE": {"on_each_member's_sign": {"agree": 2, "disagree": 0}, "on_each_pair's_order": {"agree": 1, "disagree": 0}}, "all methods": {"on_each_member's_sign": {"agree": 2, "disagree": 0}, "on_each_pair's_order": {"agree": 1, "disagree": 0}}, "HSE06-D3(BJ) against r²SCAN+rVV10": {"on_each_member's_sign": {"agree": 2, "disagree": 0}, "on_each_pair's_order": {"agree": 1, "disagree": 0}, "mean_difference": -0.11, "mean_absolute_difference_as_percent_of_the_mean_size": 4.4, "mean_absolute_difference_in_changes_between_members_as_percent_of_their_mean_size": 11.0}, "rev-vdW-DF2 against r²SCAN+rVV10": {"on_each_member's_sign": {"agree": 2, "disagree": 0}, "on_each_pair's_order": {"agree": 1, "disagree": 0}, "mean_difference": 0.36, "mean_absolute_difference_as_percent_of_the_mean_size": 14.4, "mean_absolute_difference_in_changes_between_members_as_percent_of_their_mean_size": 22.0}, "RPBE against r²SCAN+rVV10": {"on_each_member's_sign": {"agree": 2, "disagree": 0}, "on_each_pair's_order": {"agree": 1, "disagree": 0}, "mean_difference": 1.73, "mean_absolute_difference_as_percent_of_the_mean_size": 69.1, "mean_absolute_difference_in_changes_between_members_as_percent_of_their_mean_size": 72.5}}}]}